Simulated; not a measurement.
{"formula": "KCrSnS4", "space_group": "Pm", "property": "phonon spectrum", "method": {"name": "harmonic phonons by finite displacements in r²SCAN", "program": "The DFT code for the forces and phonopy 4.13 for the interpolation, with our own scripts for the force constants and sums", "known_error": "In our tests of r²SCAN on magnetic insulators, mostly with a U, the highest optical frequency at Γ, without any longitudinal shift, was typically 1% from the measured one and at worst 35% (17 crystals), and the entropy, which lacks the spins' part, up to 22% too low (4)."}, "notes": ["The force constants are from frozen waves at 8 distinct wavevectors, on a superlattice that is at least 7 Å across.", "In its magnetic state the force constants repeat in a cell 2 times the primitive one, in which modes are counted.", "The LO–TO splitting is from Born charges and ε∞ found by perturbation theory with PBEsol+U, on the crystal as relaxed in PBEsol+U, with a U of 2.8 eV on Cr, so the longitudinal modes and the highest frequency are less sure than the rest.", "The modes are counted in a larger cell than the crystal's primitive one, and each wave holds several of the crystal's own. So Γ, the zone's boundary and a wave that doubles the cell are here the larger cell's, and no frequency counts as the crystal's value at one of those.", "On a superlattice under 10 Å across the displacements may be off by 5% or more, since it has few of the long waves on which they rest.", "The sums over the modes are given whether or not the crystal survives to each temperature, and leave out anharmonicity, thermal expansion and the spins' part.", "An instability between the calculated wavevectors could be missed, as could a weak one to a uniform strain.", "The Debye temperature is that of a Debye spectrum with the same mean frequency, and can lie far from the usual one, which rests on the sound waves.", "Wavevectors q are in the reciprocal axes of the conventional cell.", "The values leave out spin–orbit coupling.", "The remaining notes are on the crystal's structure and ground state.", "r²SCAN can choose the wrong magnetic order, or give one to a crystal that really has none."], "caution": "The crystal's structure or ground state is in some doubt; see the notes after the results.", "structure": {"cell": {"a": 6.221, "b": 3.659, "c": 7.88, "beta": 105.92}, "sites": [["K", "1a", 0, 0, 0], ["Cr", "1a", 0.14, 0, 0.5072], ["Sn", "1b", 0.64, 0.5, 0.5019], ["S", "1a", 0.5266, 0, 0.6893], ["S", "1a", 0.7568, 0, 0.3177], ["S", "1b", 0.0482, 0.5, 0.682], ["S", "1b", 0.2303, 0.5, 0.3305]], "relaxed_in": "r²SCAN", "starting_structure": "a calculated one from the Materials Project"}, "values": {"has_imaginary_modes": false, "highest_frequency_cm-1": 365, "dispersion_in_the_larger_cell_cm-1": {"(ζ, 0, 0)": {"ζ = 0": [0, 0, 0, 25, 30, 57, 66, 77, 84, 86, 120, 121, 128, 129, 152, 159, 185, 203, 210, 210, 233, 235, 235, 235, 243, 245, 245, 245, 272, 274, 275, 286, 296, 296, 303, 309, 313, 319, 323, 324, 355, 364], "ζ = 1/4*": [24, 44, 45, 53, 67, 72, 79, 82, 84, 86, 106, 114, 117, 125, 142, 148, 190, 195, 212, 213, 229, 231, 245, 246, 247, 247, 255, 257, 272, 273, 278, 281, 293, 295, 309, 311, 317, 318, 323, 327, 344, 348], "ζ = 1/2": [48, 53, 72, 72, 72, 73, 75, 82, 87, 101, 111, 117, 122, 126, 144, 148, 171, 175, 217, 217, 224, 225, 248, 248, 260, 261, 267, 269, 271, 272, 272, 273, 295, 298, 306, 307, 318, 320, 321, 324, 335, 337]}, "(0, ζ, 0)": {"ζ = 0": [0, 0, 0, 25, 30, 57, 66, 75, 84, 86, 120, 121, 129, 138, 148, 159, 185, 187, 210, 210, 233, 235, 235, 235, 243, 245, 245, 256, 272, 272, 274, 295, 296, 302, 303, 311, 313, 320, 320, 323, 353, 364], "ζ = 1/4*": [48, 50, 55, 64, 82, 84, 113, 114, 114, 123, 129, 135, 137, 141, 179, 181, 186, 186, 232, 232, 236, 238, 247, 248, 250, 254, 262, 263, 271, 271, 286, 286, 291, 292, 307, 307, 311, 311, 312, 319, 328, 332], "ζ = 1/2": [43, 45, 78, 80, 116, 121, 123, 124, 137, 141, 141, 144, 164, 167, 198, 198, 216, 217, 229, 231, 244, 245, 248, 248, 255, 255, 256, 256, 275, 276, 279, 280, 294, 295, 296, 297, 300, 301, 305, 305, 319, 320]}, "(0, 0, ζ)": {"ζ = 0": [0, 0, 0, 25, 30, 57, 66, 75, 84, 86, 120, 121, 128, 129, 159, 172, 185, 192, 210, 210, 233, 235, 235, 235, 243, 245, 245, 245, 272, 272, 274, 275, 295, 296, 302, 303, 311, 313, 320, 323, 362, 364], "ζ = 1/8*": [8, 11, 21, 22, 28, 52, 67, 74, 84, 85, 121, 122, 127, 127, 162, 171, 186, 191, 210, 210, 233, 235, 235, 235, 244, 245, 245, 245, 272, 272, 274, 274, 295, 296, 302, 303, 311, 313, 320, 322, 363, 365], "ζ = 1/4": [16, 16, 21, 21, 39, 39, 71, 71, 85, 85, 123, 123, 125, 125, 167, 167, 188, 188, 210, 210, 234, 234, 235, 235, 244, 244, 245, 245, 272, 272, 274, 274, 295, 295, 303, 303, 312, 312, 321, 321, 365, 365]}}, "density_of_states": {"bin_width_cm-1": 20, "percent_of_modes": [0, 1, 5, 5, 4, 6, 8, 5, 2, 5, 3, 10, 8, 10, 10, 13, 5, 1, 0]}, "mean_frequency_cm-1": 209, "mean_frequency_by_element_cm-1": {"K": 104, "Cr": 229, "Sn": 141, "S": 247}, "debye_temperature_of_the_mean_frequency_K": 401, "widest_gap_cm-1": 0, "zero_point_energy_meV_per_atom": 38.9, "vibrational_free_energy_meV_per_atom": {"50 K": 38, "100 K": 35, "200 K": 20, "298 K": -6, "600 K": -126, "1000 K": -343}, "vibrational_entropy_J_per_K_mol_atoms": {"50 K": 2.9, "100 K": 8.9, "200 K": 20.6, "298 K": 29.2, "600 K": 45.7, "1000 K": 58.3}, "isochoric_heat_capacity_J_per_K_mol_atoms": {"50 K": 5.2, "100 K": 12.8, "200 K": 20.3, "298 K": 22.6, "600 K": 24.3, "1000 K": 24.7}, "isochoric_specific_heat_at_298_K_J_per_g_K": 0.469, "mean_on_site_force_constant_N_per_m": {"K": 29, "Cr": 181, "Sn": 188, "S": 124}, "rms_displacement_along_one_axis_at_298_K_Å": {"K": 0.177, "Cr": 0.088, "Sn": 0.097, "S": 0.097}, "rms_displacement_along_one_axis_at_0_K_Å": {"K": 0.071, "Cr": 0.042, "Sn": 0.038, "S": 0.051}, "rms_displacement_by_axis_at_298_K_Å": {"K": {"a": 0.245, "b": 0.131, "c": 0.137}, "Cr": {"a": 0.077, "b": 0.076, "c": 0.105}, "Sn": {"a": 0.082, "b": 0.077, "c": 0.124}, "S": {"a": 0.091, "b": 0.089, "c": 0.11}}}, "ground_state": {"method": "r²SCAN", "program": "dft", "energy_above_hull_meV_per_atom": 17, "magnetic_order": "antiferromagnetic"}, "notes_on_the_results": {"notes": ["At Γ the optical modes are at 25, 30, 57, 66, 75, 84, 86, 120, 121, 128, 129, 148, 159, 185, 187, 210, 210, 233, 235, 235, 235, 243, 245, 245 (×2), 272, 272, 274, 275, 295, 296, 302, 303, 311, 313, 320, 323, 353 and 364 cm⁻¹. That is without the field of a longitudinal wave, which raises no mode above the highest.", "On the zone's boundary, where a wave doubles the cell, the lowest mode at each point is 16 cm⁻¹ at q = (0, 0, 1/4), 43 cm⁻¹ at q = (0, 1/2, 0), 44 cm⁻¹ at q = (0, 1/2, 1/4), 46 cm⁻¹ at q = (1/2, 1/2, 0), 47 cm⁻¹ at q = (1/2, 1/2, −1/4), 48 cm⁻¹ at q = (1/2, 0, 0) and 54 cm⁻¹ at q = (1/2, 0, −1/4). The softest has 39% of its kinetic energy on S, 37% on Sn and 16% on Cr, and moves the atoms mostly along a.", "The spectrum has no gap wider than 6 cm⁻¹.", "The forces are those of its calculated antiferromagnetic order at 0 K.", "The dispersion's lines are in the reciprocal axes of the conventional cell, and run from Γ up to the wave that doubles the cell in which modes are counted, so each point also has the modes that are folded onto it. A point with * is interpolated, which is least sure for the lowest branches, and can make a real mode imaginary. At ζ = 0 the longitudinal modes have their shift for that direction. On a superlattice under 10 Å across, a low mode with * can be off by half or more, as one was in our test of HfVGe.", "The remaining notes are on the crystal's structure and ground state.", "The crystal lies 17 meV per atom above another structure of this formula, one from our own calculations in space group P2_1/m.", "Without a U, the gap in r²SCAN of a compound with moments on an open d shell can be several times too narrow."]}, "run_times": {"this_property": ["r²SCAN single point, 229 runs (spin-polarised): from 18 s (28 atoms, 48 k-points) to 3.1 min (56 atoms, 24 k-points) on 16 vCPUs, summing to 4.8 h.", "PBEsol+U single point (28 atoms, 20 k-points, spin-polarised): 67 s on 4 vCPUs (Intel Xeon).", "PBEsol+U single point (28 atoms, 60 k-points, spin-polarised): 56 s on 16 vCPUs (Intel Xeon).", "PBEsol+U relaxation (28 atoms, 20 k-points, spin-polarised, 5 steps): 19 s on 16 vCPUs (Intel Xeon).", "PBEsol+U single point with band energies, 2 runs (28 atoms, 60 k-points, spin-polarised): 61 s (bands at 20 k-points) and 84 s (bands at 50 k-points) on 16 vCPUs (Intel Xeon).", "PBEsol+U DFPT permittivity and Born charges with their ground state (28 atoms, 24 k-points, 32-point k-mesh for the density and further k-points of its own for the field's response, spin-polarised): 2.7 min on 16 vCPUs (AMD EPYC).", "phonopy, phonon spectrum and thermal properties from given force constants (14 atoms): 4 s on 4 vCPUs (AMD EPYC).", "phonopy, phonon density of states from given force constants (14 atoms): 3 s on 4 vCPUs (AMD EPYC).", "phonopy, phonon dispersion from given force constants (14 atoms): 2 s on 4 vCPUs (AMD EPYC).", "Together these used 79 vCPU-hours."]}}